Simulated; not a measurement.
{"formula": "La2WO6", "space_group": "P2_12_12_1", "property": "point defect", "of": {"defect": "Mg on La's site", "site": ["La", "4a", 0.2367, 0.0476, 0.1739]}, "method": {"name": "HSE06 supercell at one k-point, with the atoms held where r²SCAN left them after a search in PBEsol, and corrected for its size", "program": "VASP 6.6.1, with our DFT code for the band gap and the permittivities, and pydefect 0.10.1 for the correction"}, "notes": ["This Mg has no valence electron left to give once the defect's charge is −1, so at +1 the further holes are on the host's atoms. Only the nearest neighbours are listed, so longer bonds may be left out.", "In such a compound of W, HSE06's gap may be too wide as well as too narrow, and the levels' depths err with it.", "The remaining notes are on the crystal's structure and ground state.", "In a wide-gap oxide of Ti, V, Nb, Ta, Mo or W, the gap in r²SCAN is typically 0 to 15% below the measured edge of absorption, by our tests."], "caution": "Some of these results are doubtful; see the notes after them.", "values": {"host_band_gap_eV": 4.75, "stable_charges": [1, -1], "transition_levels": [{"charges": "+1/-1", "above_valence_band_eV": 1.55, "below_conduction_band_eV": 3.2}]}, "structure": {"cell": {"a": 7.517, "b": 10.39, "c": 12.809}, "sites": [["La", "4a", 0.02, 0.2229, 0.4131], ["La", "4a", 0.0676, 0.0844, 0.9154], ["La", "4a", 0.2367, 0.0476, 0.1739], ["La", "4a", 0.2387, 0.5544, 0.3657], ["W", "4a", 0.0353, 0.3778, 0.1308], ["W", "4a", 0.051, 0.7287, 0.819], ["O", "4a", 0.0011, 0.2928, 0.8162], ["O", "4a", 0.0227, 0.5576, 0.7701], ["O", "4a", 0.0256, 0.2033, 0.081], ["O", "4a", 0.0286, 0.9433, 0.0704], ["O", "4a", 0.0496, 0.5451, 0.2069], ["O", "4a", 0.0986, 0.9474, 0.4814], ["O", "4a", 0.1514, 0.2485, 0.6107], ["O", "4a", 0.1746, 0.6571, 0.9351], ["O", "4a", 0.1747, 0.3042, 0.2485], ["O", "4a", 0.1768, 0.8821, 0.8505], ["O", "4a", 0.1788, 0.8518, 0.2943], ["O", "4a", 0.2509, 0.5897, 0.5556]], "relaxed_in": "r²SCAN", "starting_structure": "a calculated one from the Materials Project"}, "ground_state": {"method": "r²SCAN", "program": "our DFT code", "energy_above_hull_meV_per_atom": 7, "magnetic_order": "none"}, "notes_on_the_results": {"notes": ["Charges from +1 to −1 were calculated, in a supercell of 144 atoms whose images lie 12.8 Å apart. There, at one mean-value k-point, away from Γ, VASP relaxed twelve defect structures with PBEsol, and then, with r²SCAN, the best at each charge that the defect held. A relaxation stops, often at its first step in the second functional, once it is predicted to gain under 4 meV more in the first or 8 meV in the second, and that gain is counted. One that runs out of steps may have up to 50 meV left. The size correction (after Kumagai and Oba) uses a static permittivity of 28 to 48 by axis. Of three sites it is on the one that is lowest at a charge of −1, by 0.08 and 0.59 eV in PBEsol. Its other charges were started only there, and on another site its levels may differ. Of the four sites that La has, only three were calculated.", "VASP then ran HSE06 on four of the defect's structures and on the perfect cell, with the atoms held. Those are the states that were stable in r²SCAN or might become so, and the hybrid hasn't tested any other charge. The valence-band top is the perfect cell's highest level, moved by r²SCAN's step from its k-point to the true top, and the gap of 4.7 eV is HSE06's by our DFT code. These values leave out spin–orbit coupling, which narrows the ground state's gap by 0.09 eV.", "As the Fermi level rises through the gap, the defect's charge goes from +1 to −1. (+1/−1) lies 1.55 eV above the valence-band top and 3.20 eV below the conduction-band bottom. It takes more than one electron at once (negative U), and there the charge 0 lies 0.58 eV higher.", "Counting from the valence-band top, the study from r²SCAN's energies, in the same gap, has (+1/−1) at 1.45 eV.", "At a charge of −1, it has 5 O at 1.98 to 2.27 Å, where La had 8 O at 2.32 to 2.76 Å (of which 3 O are now 3.11 to 3.46 Å away), and lies 0.7 Å off the site. At a charge of +1, it has 6 O at 1.97 to 2.73 Å, where La had 8 O at 2.32 to 2.76 Å (of which 2 O are now 2.92 to 3.32 Å away), and lies 0.6 Å off the site, and one O atom has moved 1.2 Å towards the defect's site, and two O have formed a bond of 1.51 Å.", "At a charge of +1, HSE06 leaves a force of 1.0 eV/Å, net of any in the perfect cell, on an atom, so that state might gain up to some tenths of an eV by relaxing.", "The remaining notes are on the crystal's structure and ground state.", "The crystal lies 7 meV per atom above another structure of this formula, one from the Materials Project in space group P2_12_12_1 too but with its atoms arranged differently."], "on_the_method": {"known_error": "Only two deep acceptors' levels were checked, which were 0.06 and 0.13 eV deeper than measured."}}, "run_times": {"this_property": ["Our DFT code, r²SCAN single point (72 atoms, 12 k-points): 78 s on 4 vCPUs (Intel Xeon Platinum 8259CL).", "Our DFT code, HSE06 single point with band energies (72 atoms, 4 k-points, bands at 5 k-points): 13 min on 32 vCPUs (AMD EPYC).", "Our DFT code, r²SCAN single point with band energies (72 atoms, 24 k-points, bands at 4 k-points): 2.6 min on 4 vCPUs (Intel Xeon 6975P-C).", "Our DFT code, r²SCAN DFPT Γ-point phonons, permittivity and Born charges with their ground state (72 atoms, 12 k-points, further k-points of its own for the field's response): 10 min on 16 vCPUs (AMD EPYC).", "pydefect, finite-size charge corrections, 23 runs: 2 to 5 s each on 4 vCPUs, summing to 69 s.", "Its runs, timed or not, include those on the perfect crystal, and the semilocal search for the defect's structures."]}}